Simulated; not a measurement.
{"formula": "Ta5Se2", "space_group": "I4/mmm", "property": "phonon-limited electrical resistivity", "method": {"name": "Harmonic phonons and their coupling to the electrons by linear response in PBEsol, with spin–orbit coupling, and then the Boltzmann equation, whose result our own script scales to the converged plasma energy", "program": "dft", "known_error": "In our tests on 16 heavy metals it gave 0.6 to 1.3 times the measured resistivities, and typically 0.85 times."}, "notes": ["The mesh of phonons stands for a supercell 17 Å wide. The electrons' smearing of 0.4 eV, with which the phonons were calculated, can hide a weak charge-density wave. For the sums over the Fermi surface, the phonons and their coupling were interpolated onto a much denser mesh.", "The resistivity that is given without an axis is the inverse of the conductivity's mean over directions, the mean free path is a mean too, and the plasma energy a root mean square.", "In our tests on 19 superconductors, which were without spin–orbit coupling, λ in PBEsol missed the value inferred from experiment by a factor of 1.4 on average.", "It's in PBEsol since we don't run r²SCAN's linear response with spin–orbit coupling."], "caution": "Some of these results are doubtful; see the notes after them.", "structure": {"cell": {"a": 3.353, "c": 23.38}, "sites": [["Ta", "2a", 0, 0, 0], ["Ta", "4e", 0, 0, 0.1377], ["Ta", "4e", 0, 0, 0.4317], ["Se", "4e", 0, 0, 0.3098]], "relaxed_in": "r²SCAN+rVV10", "starting_structure": "a calculated one, made by putting other elements into a structure from the Materials Project or the Crystallography Open Database and relaxing it with the learned potential PET-OMat"}, "values": {"resistivity_300K_microohm_cm": 42, "resistivity_by_axis_300K_microohm_cm": {"a": 31, "c": 120}, "resistivity_rise_300K_percent_per_K": 0.35, "resistivity_77K_microohm_cm": 7.3, "resistivity_of_8nm_wire_along_best_of_three_axes_300K_microohm_cm": 44, "current_weighted_mean_free_path_300K_nm": 4.9, "drude_lifetime_300K_fs": 9.3, "electronic_thermal_conductivity_by_wiedemann_franz_300K_W_per_m_K": 18, "plasma_energy_eV": 3.6, "plasma_energy_by_axis_eV": {"a": 4.1, "c": 2.2}, "root_mean_square_fermi_speed_1e6_m_per_s": 0.39, "states_of_both_spins_at_fermi_level_per_eV_per_atom": 0.6, "electron_phonon_coupling_lambda": 0.52, "transport_electron_phonon_coupling": 0.46, "phonon_energy_below_which_half_of_the_transport_coupling_lies_meV": 15, "phonon_energy_below_which_half_of_the_resistivity_at_77K_lies_meV": 13}, "ground_state": {"method": "r²SCAN+rVV10", "program": "dft", "energy_above_hull_meV_per_atom": 0, "magnetic_order": "none"}, "notes_on_the_results": {"notes": ["The values aren't for the structure given, but for the one to which it relaxes again in PBEsol without dispersion forces or spin–orbit coupling, where its volume is 2.1% smaller.", "In μΩ cm, the resistivity is 1207 times the transport coupling, λ_tr, over the square of the plasma energy in eV, times 0.97 for how fully 300 K excites the phonons, and times 0.97 for the rest: the current favours the states that scatter least, and the bands change within kT of the Fermi level. The rise with temperature and the value at 77 K are by Ziman's formula, which at 77 K lay 10 to 80% above the full Boltzmann equation in our tests.", "The wire is a square one along a, the best of three directions at right angles, whose walls scatter every electron diffusely. Wires in other directions may differ: in our two tests on cubic metals, they gave up to 7% more in NiAl, and about twice as much in ReO₃.", "The mean free path isn't scaled to the converged plasma energy, and its convergence with the mesh for the Fermi surface wasn't checked. With an eighth of the points on the mesh for the Fermi surface, the resistivity comes out within 1%, and the wire's differs by 1%. The full mesh's density of states is within 3% of the converged one. The phonons' own mesh wasn't refined. The phonons were calculated directly at none of the wavevectors that would double the primitive cell, so an instability there could be missed."]}, "run_times": {"this_property": ["PBEsol single point (7 atoms, 81 k-points): 3 s on 4 vCPUs (Intel Xeon 6975P-C).", "PBEsol relaxation, 2 runs (7 atoms, 7 steps): 14 s (288 k-points) and 14 s (675 k-points) on 4 vCPUs.", "PBEsol+SOC DFPT electron–phonon coupling with its ground state, Boltzmann resistivity and Eliashberg equations (7 atoms, 200 k-points, 25-point q-mesh, 5,400-point fine k- and q-mesh): 62 min on 60 vCPUs (Intel Xeon).", "Together these used 62 vCPU-hours."]}}